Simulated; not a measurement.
{"formula": "CaIn2Cl6", "space_group": "C2/c", "property": "relaxed structure and formation energy", "method": {"name": "r²SCAN+rVV10", "program": "dft", "known_error": "On layered crystals in our tests, it missed measured formation enthalpies by 0.08 eV per atom and volumes by 1.9% on average. Its competing phases and elements may have used any of our builds. Put on one zero, their energies agreed within 0.13 meV per atom in nine of ten, but about one magnetic run in fifty ended in another state."}, "notes": ["A learned potential took the relaxation's first steps, and DFT finished it. No distortion of lower symmetry was looked for, except any that an order of spins or orbitals brings, so the crystal may be unstable against one.", "The hull is built from a list of measured and predicted phases of these elements, in the same method. Most of those were relaxed by a learned potential and then loosely by DFT, which in a few left the potential's cell as it was.", "A label such as Cl1 counts that element's sites, in the structure's order.", "The formation energy is relative to fcc Ca, fcc In and Cl₂ molecules.", "Our list of phases has no other structure of this formula, so none was compared.", "The gap of a halide in r²SCAN+rVV10 is typically 25 to 35% too narrow, by our tests."], "structure": {"cell": {"a": 9.16, "b": 11.627, "c": 11.719, "beta": 111.48}, "sites": [["Ca", "4e", 0, 0.0855, 0.25], ["In", "8f", 0.1235, 0.4328, 0.2118], ["Cl", "8f", 0.1092, 0.0799, 0.6377], ["Cl", "8f", 0.1128, 0.2387, 0.1254], ["Cl", "8f", 0.196, 0.4384, 0.5767]], "relaxed_in": "r²SCAN+rVV10", "before_relaxation": {"source": "a calculated one from the Alexandria database", "space_group": "C2/c", "cell": {"a": 9.279, "b": 12.086, "c": 12.22, "beta": 110.06}, "sites": [["Ca", "4e", 0, 0.0832, 0.25], ["In", "8f", 0.1283, 0.427, 0.2172], ["Cl", "8f", 0.1109, 0.0771, 0.6383], ["Cl", "8f", 0.111, 0.2382, 0.1322], ["Cl", "8f", 0.2021, 0.4464, 0.5877]]}}, "values": {"formation_energy_eV_per_atom": -1.753, "energy_above_hull_meV_per_atom": 61, "cohesive_energy_eV_per_atom": 3.46, "band_gap_eV": 3.82, "gap_is_direct": true, "least_direct_gap_eV": 3.82, "density_g_per_cm3": 2.76, "volume_Å3_per_atom": 32.26, "magnetic_order": "none", "dimensions_of_bonding": 2, "is_polar": false, "nearest_neighbours_Å": {"In–Cl": 2.44, "Ca–Cl": 2.72}, "neighbours": {"Ca": "6 Cl (2 at 2.72, 2 at 2.73 and 2 at 2.80 Å) [CaCl₆ octahedron, angles 81 to 99°]", "In": "3 Cl (2 at 2.44 and 1 at 2.46 Å) and 1 In at 2.72 Å [InCl₃, with angles of 94, 97 and 106°]", "Cl1": "1 In at 2.44 Å and 1 Ca at 2.72 Å", "Cl2": "1 In at 2.46 Å and 1 Ca at 2.73 Å", "Cl3": "1 In at 2.44 Å and 1 Ca at 2.80 Å"}, "shortest_distances_of_other_pairs_Å": {"Ca–In": 3.76}, "lowest_mixture_of_other_formulas": [{"formula": "InCl3", "space_group": "C2/m", "share_of_atoms": 0.37, "formation_energy_eV_per_atom": -1.461, "structure_is_by_analogy": true}, {"formula": "CaCl2", "space_group": "Pbca", "share_of_atoms": 0.333, "formation_energy_eV_per_atom": -2.808, "structure_is_by_analogy": true}, {"formula": "In7Cl9", "space_group": "Pa-3", "share_of_atoms": 0.296, "formation_energy_eV_per_atom": -1.137, "structure_is_from": "the Materials Project"}], "energy_above_that_mixture_meV_per_atom": 61}, "notes_on_the_results": {"notes": ["Through its 6 Cl, Ca shares edges with 2 In, and corners with 2 In. Through its 3 Cl, In shares an edge with 1 Ca, and a corner with 1 Ca.", "The strongest bonds, judged by their lengths, form layers, and the shortest contact between those is Cl–Cl at 3.53 Å.", "The CaCl₂ in the mixture lies 10 meV per atom below a measured form, which is in space group Pnnm (COD 1011280).", "No moments survive from a start with parallel spins.", "The band gap is direct, at a point near k = (0.53, 0, −0.47). Here k is in the reciprocal axes of the conventional cell."]}, "run_times": {"relaxation_and_ground_state": ["The learned potential PET-MAD, first guess at the structure, which DFT may not use (18 atoms): 10 s on 4 vCPUs (Intel Xeon).", "r²SCAN+rVV10 single point (18 atoms, 18 k-points, spin-polarised): 11 s on 16 vCPUs (Intel Xeon).", "r²SCAN+rVV10 relaxation, 2 runs (18 atoms): 19 s (18 k-points, 7 steps) and 25 s (100 k-points, 2 steps) on 16 vCPUs (Intel Xeon).", "r²SCAN+rVV10 single point with band energies, 3 runs (18 atoms, 18 k-points): from 6 s (bands at 54 k-points) to 17 s (bands at 22 k-points) on 16 vCPUs, summing to 33 s.", "Together these used 24 vCPU-minutes."]}}